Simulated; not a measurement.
{"formula": "CuGaS2", "space_group": "I-42d", "property": "an insulator's onset of absorption, refractive index and limiting solar efficiency", "method": {"name": "an absorption spectrum, starting from the crystal as relaxed in r²SCAN", "program": "dft", "settings": {"gap": "G0W0", "wavelength": 589, "thickness": 500}, "run_in": "r²SCAN", "by_quantity": ["optical gap: r²SCAN with independent particles and G₀W₀'s gap, where absorption reaches 1 per μm", "band gap: G₀W₀ from r²SCAN", "birefringence: r²SCAN with independent particles and G₀W₀'s gap, at 589 nm; in size", "birefringence: r²SCAN with independent particles and G₀W₀'s gap, at long wavelengths; in size", "electronic permittivity: r²SCAN with independent particles and G₀W₀'s gap; a mean over directions", "refractive index: r²SCAN with independent particles and G₀W₀'s gap, at 589 nm; a mean over directions", "refractive index: r²SCAN with independent particles and G₀W₀'s gap, at long wavelengths; a mean over directions"], "in_general": "Direct transitions are summed as independent particles, usually on r²SCAN's bands, and all are moved by one shift, to the chosen method's least direct gap. Excitons, local fields, phonons and spin–orbit coupling are left out. G₀W₀'s gap includes the DFT code's correction for its incomplete basis. Abbe numbers are typically a quarter too high, and absorption near the edge is often only half the measured. The DFT code gives the shifted dielectric function and the gap's transitions, from few k-points, since it interpolates by k·p theory. Our own scripts work out the absorption, indices, Kane energy and a film's limiting efficiency under NREL's ASTM G173 spectrum.", "caveats": ["A shift to G₀W₀'s gap, with no excitons to draw the absorption back down, tends to make the index and its dispersion too low, most where the gap is wide."]}, "notes": ["A shift to G₀W₀'s gap, with no excitons to draw the absorption back down, tends to make the index and its dispersion too low, most where the gap is wide. Our tests of the index and the Abbe number were with HSE06's gap."], "caution": "Some of these results are doubtful; see the notes after them.", "values": {"photon_energy_at_which_absorption_reaches_1_per_μm_in_eV": 2.27, "height_of_the_onset_of_absorption_above_the_band_gap_in_eV": 0.11, "Kane_energy_of_the_transition_across_the_least_direct_gap_in_eV": 1.57, "spread_of_the_onset_of_absorption_between_polarisations_in_eV": 0.12, "absorption_coefficient_at_589_nm_in_per_μm": 0, "limiting_solar_efficiency_of_a_film_500_nm_thick_in_%": 16.8, "refractive_index_at_589_nm": 2.81, "refractive_index_at_589_nm_if_that_lies_below_the_direct_gap": 2.81, "long-wave_refractive_index_by_independent_particles": 2.57, "electronic_permittivity_by_independent_particles": 6.62, "birefringence_at_589_nm": 0.015, "birefringence_at_589_nm_if_that_lies_below_the_direct_gap": 0.015, "long-wave_birefringence_by_independent_particles": 0.016, "Abbe_number": null, "band_gap_by_G₀W₀_to_which_the_spectrum_is_moved_in_eV": 2.16}, "structure": {"cell": {"a": 5.319, "c": 10.513}, "sites": [["Cu", "4a", 0, 0, 0], ["Ga", "4b", 0, 0, 0.5], ["S", "8d", 0.2501, 0.25, 0.125]], "relaxed_in": "r²SCAN", "starting_structure": "a measured one from the Crystallography Open Database"}, "notes_on_the_results": {"notes": ["Optical spectrum by independent particles, in the DFT code with r²SCAN, without excitons, local fields, phonons or spin–orbit coupling. Every transition is moved up by 0.91 eV, which makes the least direct gap the same as in G₀W₀ from r²SCAN, 2.16 eV. That is also its band gap.", "The transition across r²SCAN's least direct gap, at Γ, is allowed: its Kane energy 2|p|²/m is 1.57 eV, as a mean over polarisations (0.00 across c and 4.7 along c). Another strong one lies only 0.13 eV higher, and isn't counted.", "Averaged over polarisations, absorption reaches 1 per μm (10⁴ cm⁻¹) at 2.27 eV, which is 0.11 eV above the band gap of 2.16 eV, and 10 per μm at 3.28 eV. At 589 nm (2.10 eV) there is none.", "Some polarisation reaches 1 per μm at 2.18 eV, and at 2.31 eV all of them do, a spread of 0.12 eV. By axis, it is first reached at 2.31 eV across c and 2.18 eV along c.", "Up to 9 eV, the mean ε₂ has peaks of 5.4 at 3.7 eV, 7.4 at 5.5 eV, 10 at 6.9 eV and 9.5 at 7.8 eV.", "With the ions held, the mean permittivity is 6.62 in the static limit, for a long-wave index of 2.57 and a birefringence of 0.016. At 589 nm the mean refractive index is 2.81 (2.80 across c and 2.82 along c), with a birefringence of 0.015. The mean index rises by 0.1796 from 656 to 486 nm, for an Abbe number of 10.1, which doesn't count, since the crystal absorbs at or near those wavelengths.", "Sunlight (AM1.5G) offers 11.4 mA/cm² above the band gap of 2.16 eV, of which a film 500 nm thick on a mirror, with no reflection at its front, absorbs 9.8. With only the radiative loss of a perfect absorber with that gap, the film's efficiency would be 16.8%.", "The compact d levels of Cu converge very slowly with the basis in GW, so where they form a band edge, the gap rests on the DFT code's correction for that basis, and may be off by a few tenths of an eV."], "on_the_method": {"caveats": ["The compact d levels of Cu converge very slowly with the basis in GW, so where they form a band edge, the gap rests on the DFT code's correction for that basis, and may be off by a few tenths of an eV."]}}, "run_times": {"this_calculation": ["G₀W₀@r²SCAN quasiparticle energies with their ground state, 2 runs (8 atoms, 382 bands, 100 eV screening cutoff): 93 s (32 k-points) and 4.7 min (75 k-points) on 4 vCPUs (AMD EPYC).", "G₀W₀@r²SCAN quasiparticle energies without the basis correction, with their ground state (8 atoms, 75 k-points, 382 bands, 100 eV screening cutoff): 43 s on 4 vCPUs (Intel Xeon).", "G₀W₀@r²SCAN quasiparticle energies with the basis correction, with their ground state (8 atoms, 75 k-points, 247 bands, 100 eV screening cutoff): 48 s on 4 vCPUs (Intel Xeon).", "r²SCAN single point with band energies (8 atoms, 75 k-points, bands at 16 k-points): 10 s on 4 vCPUs (Intel Xeon).", "r²SCAN single point with independent-particle optics (8 atoms, 147 k-points, 30 empty bands, k·p interpolation between the k-points): 2.9 min on 4 vCPUs (Intel Xeon).", "r²SCAN single point with independent-particle optics (8 atoms, 147 k-points, 1 k-point for the optics, 12 empty bands): 10 s on 4 vCPUs (AMD EPYC).", "Together these used 44 vCPU-minutes."]}}